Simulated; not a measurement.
{"formula": "Ni", "space_group": "Fm-3m", "property": "band gap", "method": {"name": "HSE06, without phonons or spin–orbit coupling", "program": "dft", "known_error": "In our tests HSE06 closed several narrow gaps, of up to 0.3 eV, and an optical one of 0.75 eV. A zero can also be false where the real crystal has a lower symmetry."}, "notes": ["The remaining notes are on the crystal's structure and ground state.", "r²SCAN can give a metal moments that are too large, or that the real one lacks, and can choose the wrong order."], "caution": "The crystal's structure or ground state is in some doubt; see the notes after the results.", "structure": {"cell": {"a": 3.478}, "sites": [["Ni", "4a", 0, 0, 0]], "relaxed_in": "r²SCAN", "starting_structure": "a calculated one from the Open Quantum Materials Database"}, "values": {"band_gap_eV": 0.0}, "measured": ["Measured: band gap 0 eV (a metal, no gap)."], "ground_state": {"method": "r²SCAN", "program": "dft", "energy_above_hull_meV_per_atom": 0, "band_gap_eV": 0.0, "magnetic_order": "ferromagnetic"}, "notes_on_the_results": {"notes": ["Neither spin has a gap at the Fermi level in HSE06.", "HSE06's result is from a start with a U on the d or f orbitals (but none in the result), which ends 5 meV per atom below the usual start, with no atom moved.", "The remaining notes are on the crystal's structure and ground state.", "The crystal's relaxation began in space group Im-3m with 1 atom in the primitive cell, and didn't keep that symmetry.", "Only estimates put some other structures of this formula higher, so one may still be lower. They rest partly on a stored DFT result in the DFT code's r²SCAN, and partly on a structure that a learned potential relaxed, and DFT didn't."]}, "run_times": {"this_property": ["HSE06 single point with band energies, 2 runs (1 atom, 11×11×11 k-mesh, bands at 8 k-points, spin-polarised): 32 to 54 s each on 16 vCPUs (AMD EPYC).", "HSE06 single point (1 atom, 11×11×11 k-mesh, spin-polarised): 29 s on 16 vCPUs (AMD EPYC).", "Together these used 31 vCPU-minutes."]}}